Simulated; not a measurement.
{"step": "MoO2(NH3)Cl* → MoO2(NH3)* + Cl*", "face": "β-Mo₂N(001)", "about": "Part of a network of reactions for the thermal atomic layer deposition of Mo2N on itself. The slab was cut from the crystal at rev-vdW-DF2's lattice (a = 4.244, c = 7.987 Å), and is 10.3 Å thick, with its lowest 67% of atoms held and Mo and N outermost. In rev-vdW-DF2 it had the lowest surface energy of 12 endings with the film's own formula, of 8 low-index faces that aren't polar, each in its smallest cell. In rev-vdW-DF2's tests of this slab with Cl, CO and an adatom, a finer k-mesh than the energies' moved an energy of adsorption by up to 0.03 eV (1.3%), a wider cell (where the site was the same) by 0.01 eV (0.4%), and more held layers by 0.01 eV (0.6%), where the percentages are of those energies' mean size. In rev-vdW-DF2 3.5% of the bulk crystal's phonon modes are imaginary, down to 125i cm⁻¹, so it may distort, though this slab didn't. By that functional's static energies this ending would take up more N wherever the film is stable, so a lone fragment here binds to a face that would probably be partly covered. Vibrations are taken on a rigid slab, so by the reduced mass the stretch of a bond to one of its N, other than H's, can be a quarter or more too low. The film is taken to be this form of the crystal, though it may grow in another, or be amorphous.", "method": "Plane-wave PAW DFT in our DFT code. rev-vdW-DF2 made the structures and vibrations, from starts that learned potentials proposed, and r²SCAN+rVV10, optB88-vdW and RPBE are single points on those structures. optB88-vdW is close kin to rev-vdW-DF2, so their agreement shows little, and RPBE has no dispersion, so it binds large fragments too weakly. A star marks what is adsorbed. Each fragment is alone in its cell on a clean face, where a film that grows is crowded and rough. Energies are electronic, with no zero-point energy unless they say so. The slab is Mo72N36, with its lowest 72 atoms held, in a cell of 1.08 nm² by 27.5 Å, with a dipole correction. Its k-mesh is 2×2 shifted for structures and 3×3 shifted for energies, which are extrapolated from a Gaussian smearing of 0.2 eV. Each energy had a search for lower electronic states. rev-vdW-DF2's also tested for a magnet, and the other methods have spin only where it found one. Wavenumbers are with the slab held still, so by the reduced mass the stretch of a bond to one of its atoms is too low, by up to about half where that atom is much the lighter. Reactants and products are each at their lowest found, and apart, from runs that aren't among those timed here. Atoms count as bonded within 1.22 times the sum of their covalent radii plus 0.1 Å, and hollows of different stacking aren't told apart.", "search": "The learned potential PET-MAD began 18 scans and 40 guesses with the bonds half made, and refined the lowest, which it also tried at 24 other places. Another learned potential climbed from 32 copies of the lowest tops. DFT tried 3 of the lowest paths, and a lower one may exist. Moves between sites and conformers are taken to be faster than the step. One calculator jumped between all these structures, which is the likely cause of any warning on its trajectory's energy.", "known_errors": ["Against 15 barriers of small molecules on Ru, Rh, Ir and NiAl, derived from measurements (three are those of functionals that match molecular beams, one of them RPBE), the mean absolute error was 0.41 eV (46% of the mean size) in rev-vdW-DF2, 0.50 (55%) in r²SCAN+rVV10, 0.35 (39%) in optB88-vdW and 0.16 (18%) in RPBE. On average rev-vdW-DF2 put the 7 from the gas 0.56 eV (77%) too low, the 5 splittings on the surface 0.29 eV (31%) too low and the 3 recombinations 0.28 eV (22%) too high. In rev-vdW-DF2, 29 differences between them of over 0.2 eV (0.87 on average) were 58% off, and 86% had the right sign. So rev-vdW-DF2 missed our pass mark (0.2 eV and 25%, with differences under 50% off and 85% right in sign). RPBE met it. Trends between faces are barely tested. No measured case had a halogen, a precursor or a large ligand, or was on Mo or a silicide.", "In all 26 whole reactions that were checked against tabulated enthalpies (of metal halides, carbonyls and RuO₄), all four methods put the way from the gaseous precursor to the film too far uphill, by a mean 1.6 to 1.9 eV a molecule (47% to 57% of the mean size). Their spread doesn't show this error, and how it's shared among the steps is unknown.", "A random 162 steps were searched again on PET-MAD alone, about three times as hard and from another seed. In rev-vdW-DF2 its top was over 0.1 eV lower (about 14% of a typical barrier) in 24, and that much higher in 11. Only 10 of the lower ones were converged saddles that lead to the products, and those were at most 0.5 eV lower.", "As a test of the program alone, VASP made r²SCAN+rVV10 single points on the same structures for 1099 steps of smaller fragments without spin. Its barriers differed from our DFT code's by a mean 0.004 eV (0.6% of their mean size), and by at most 0.03."], "outcome": "The top is a saddle that was converged on DFT's forces, with a negative curvature along its mode. DFT relaxations from its two sides gave the structures before and after it. Those could stop at 0.05 eV/Å, so either may be a shelf and no true minimum.", "top_above_the_reactants_eV": {"r²SCAN+rVV10": 0.5, "optB88-vdW": 0.44, "RPBE": 0.44}, "reaction_energy_eV": {"rev-vdW-DF2": -0.29, "r²SCAN+rVV10": -0.33, "optB88-vdW": -0.25, "RPBE": -0.27, "range": "0.08 eV, 28% of their mean size (0.08 eV without RPBE)", "signs": "agree"}, "rates": {"about": "By transition-state theory, at kT/h over the highest in free energy of the top and the two sides, with no tunnelling, diffusion or count of equivalent paths. Where two fragments meet, a constant is per site, and is to be multiplied by both coverages. The adsorbate's atoms vibrate harmonically on a rigid slab, with imaginary modes and those under 50 cm⁻¹ raised to that, which understates the entropy of what is loosely bound.", "°C": [200, 300, 400], "forward": {"rev-vdW-DF2_zero_point_change_to_the_top_eV": -0.02, "rev-vdW-DF2_prefactor_over_the_top_at_300_°C_per_s": "4.9e+12", "log10_rate_constant_per_s": {"rev-vdW-DF2": [8.1, 8.9, 9.5], "r²SCAN+rVV10": [7.6, 8.5, 9.1], "optB88-vdW": [8.2, 9.0, 9.6], "RPBE": [8.2, 9.0, 9.6], "range": [0.6, 0.5, 0.5], "range_without_RPBE": [0.6, 0.5, 0.5]}}, "backward": {"rev-vdW-DF2_zero_point_change_to_the_top_eV": -0.01, "rev-vdW-DF2_prefactor_over_the_top_at_300_°C_per_s": "6.7e+11", "log10_rate_constant_per_s": {"rev-vdW-DF2": [4.0, 5.3, 6.3], "r²SCAN+rVV10": [3.1, 4.6, 5.6], "optB88-vdW": [4.5, 5.8, 6.7], "RPBE": [4.3, 5.6, 6.5], "range": [1.4, 1.2, 1.1], "range_without_RPBE": [1.4, 1.2, 1.1]}}}, "in_rev-vdW-DF2": {"apart": {"MoO2(NH3)Cl*": "Mo to 4 Mo; Cl to 1 Mo; O to 1 Mo (×2)", "MoO2(NH3)*": "Mo to 4 Mo; O to 1 Mo (×2)", "Cl*": "Cl to 2 Mo"}, "along_the_path": {"before": {"eV_against_the_top_on_the_structures_mesh": -0.46, "parting_Mo1–Cl2_Å": 2.51, "bonded": "Mo to 4 Mo; Cl to 1 Mo; O to 1 Mo (×2)"}, "top": {"eV_against_the_top_on_the_structures_mesh": 0.0, "parting_Mo1–Cl2_Å": 3.59, "bonded": "Mo to 4 Mo; Cl to 2 Mo; O to 1 Mo (×2)"}, "after": {"eV_against_the_top_on_the_structures_mesh": -0.02, "parting_Mo1–Cl2_Å": 3.92, "bonded": "Mo to 4 Mo; Cl to 2 Mo; O to 1 Mo (×2)"}}, "at_the_top": {"bonds_to_the_slab_Å": {"Mo1–Mo(s)": [2.73, 2.82, 2.98, 3.01], "Cl2–Mo(s)": [2.52, 2.98], "O7–Mo(s)": [2.04], "O8–Mo(s)": [2.02]}, "own_bonds_Å": {"Mo1–N3": 2.25, "N3–H4": 1.03, "N3–H5": 1.03, "N3–H6": 1.03, "Mo1–O7": 1.81, "Mo1–O8": 1.82}, "bader_charge_e": -1.15, "bader_charges_e": {"Mo1": 1.35, "Cl2": -0.65, "N3": -1.11, "H4": 0.42, "H5": 0.38, "H6": 0.37, "O7": -0.95, "O8": -0.96}, "work_function_eV": {"clean": 4.15, "with_it": 3.64}, "d_band_centre_of_the_bonded_atoms_when_clean_eV": -0.29, "largest_move_of_a_slab_atom_Å": 0.16, "wavenumbers_cm-1": "52i 65 90 111 127 156 171 189 209 221 290 381 403 433 578 640 699 735 1195 1548 1578 3231 3309 3382", "structure_Å": "Mo1 0.00 0.00 1.80; Cl2 -2.29 2.77 1.90; N3 0.59 1.83 2.96; H4 -0.12 2.56 2.78; H5 1.50 2.19 2.63; H6 0.65 1.68 3.98; O7 1.39 -1.16 1.87; O8 -1.46 -1.09 1.80; Mo(s) 1.39 1.57 -0.31; Mo(s) -1.53 -1.26 -0.21; Mo(s) 1.41 -1.26 -0.17; Mo(s) -1.45 1.70 -0.22; Mo(s) -1.58 4.62 -0.33"}}, "run_times": ["a search for a fragment's poses with the learned potential PET-MAD (116 atoms): 1,616 s on 16 vCPUs (Intel Xeon).", "a search for a step's saddles with the learned potential PET-MAD (116 atoms): 1,828 s on 16 vCPUs (Intel Xeon).", "rev-vdW-DF2 search for a saddle and its ends in our DFT code, with the learned potential PET-MAD choosing the steps, 4 runs (116 atoms): 432 to 3,754 s each on 16 vCPUs (AMD EPYC, Intel Xeon).", "rev-vdW-DF2 relaxation of a slab in our DFT code (108 atoms): 56 s on 16 vCPUs (AMD EPYC).", "rev-vdW-DF2 single point on a slab in our DFT code, with a search for lower electronic states, 3 runs (108 to 116 atoms): 31 to 1,487 s each on 16 vCPUs (AMD EPYC, Intel Xeon).", "r²SCAN+rVV10 single point on a slab in our DFT code, with a search for lower electronic states, 2 runs (108 to 116 atoms): 227 to 322 s each on 16 vCPUs (AMD EPYC, Intel Xeon).", "optB88-vdW single point on a slab in our DFT code, with a search for lower electronic states, 2 runs (108 to 116 atoms): 95 to 139 s each on 16 vCPUs (AMD EPYC, Intel Xeon).", "RPBE single point on a slab in our DFT code, with a search for lower electronic states, 2 runs (108 to 116 atoms): 111 to 122 s each on 16 vCPUs (Intel Xeon).", "searches for saddles and their ends with a learned potential, and not DFT (116 atoms): 28 s on one shared H100.", "rev-vdW-DF2 force constants of an adsorbate by finite differences in our DFT code, 2 runs (116 atoms): 641 to 1,677 s each on 16 vCPUs (Intel Xeon)."]}